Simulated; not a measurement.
{"property": "formation energy and charge levels of a defect in a 2D semiconductor or insulator", "host": "monolayer SnS₂ (1T)", "formula": "SnS2", "defect": "In on a site of Sn beside O on a site of S", "symbol": "In_Sn–O_S", "series": ["Atoms on a site of Sn, beside O on a site of S, in monolayer SnS₂, with what is put in changing", "Monolayers with In on the site of a cation beside O on the site of an anion, with the host changing"], "method": "Plane-wave PAW DFT in our DFT code, on a free-standing monolayer that repeats only in its plane, with no symmetry and no vibrations. r²SCAN+rVV10 made 76 rough relaxations in a cell of 36 sites at one k-point, from different sites, remade bonds, random moves and net spins, and from the lowest neutral shapes among 120 relaxations in a learned potential. The search had no starts from the learned potential PET-MAD. In 3,051 other cases its starts gave a neutral form over 0.1 eV (4% of a typical gap) below the other first starts' in 1.0%, and such a form of another defect in 2.4%. That test covered only neutral states. r²SCAN+rVV10 relaxed the lowest few at each charge in the main cell of 108 sites at Γ, and HSE06, which has no dispersion here, relaxed the lowest few of those, and each charge's shape at the next. r²SCAN+rVV10 also tried HSE06's lowest. rev-vdW-DF2 relaxed only r²SCAN+rVV10's lowest, or failing that HSE06's. Each of these three functionals has its own lattice, which is held. Forces were brought under 0.025 eV/Å. The charges from −2 to +2 were tried. The screened hybrid is a single point on HSE06's structure. It is r²SCAN with a share of exact exchange that follows the sheet's calculated screening, from 13% at short range to 100% at long range. Spin–orbit coupling is only in the values that name it, which are single points with any moment along the normal. Each listed charge's lowest state in the main cell was tested by our DFT code's search for lower electronic states. A charged cell is corrected to a lone defect by our own form of the dielectric-slab correction (after Komsa and others, Phys. Rev. X 4, 031044), with r²SCAN+rVV10's static polarisabilities and the far atoms' potentials.", "lab_check_and_known_error": "This kind missed its lab check for levels, sites and ionisation energies, and passed it for the type of doping. The levels were measured by tunnelling in Mo and W dichalcogenides on substrates, while these sheets are free, and are themselves uncertain by 0.1 to 0.35 eV. With spin–orbit shifts added, HSE06's one-electron levels missed 21 measured depths by 0.30 eV on average (14% of the gap, against a mark of 10%), mostly by being shallower, and ordered 87% of clearly different pairs rightly. Its charge transition levels missed 12 by 0.29 eV (15%), the screened hybrid's by 0.27 (14%), and both ordered only 55% rightly. HSE06 had the measured type of doping in 24 of 26 cases, and the site, shape or spin in 10 of 14, some of them measured on thicker crystals, and two hosts' ionisation energies missed by 3% on average. Before doubtful measurements were set aside those were 25 of 29, 10 of 15 and, for three hosts, 6%. No formation energy was checked against a measurement. In r²SCAN+rVV10, and mostly in Mo and W dichalcogenides, a cell about twice as large moved formation energies and levels by 0.02 eV on average (under 1% of the mean energy or gap), though a shallow carrier's can move by 0.2. In that functional VASP repeated 49 formation energies to 0.02 eV on average (0.7% of their mean size), and 99 levels to under 0.01 eV (0.3% of the gap). In 59 cases from across this kind, a search with three times the starts found an HSE06 state that was over 0.1 eV lower (4% of a typical gap) at 10 of 195 charges, by up to 0.85 eV, though at none in a Mo or W dichalcogenide.", "definitions": "A defect counts as named while its guests stay near their sites and no other atom leaves its own by most of a bond. Other defects of the same atoms, such as swaps, weren't searched in full. Charge transition levels are thermodynamic, between the lowest shapes and spins found at each charge, and include the weakly screened energy of charging a sheet in vacuum. Of the band gaps, only the screened hybrid's and G₀W₀'s have that energy too, so a level just beyond another method's edge (a negative depth) can be inside a free sheet's gap. The screened hybrid's depths can be a few tenths of an eV too large, as its gap is mostly wider than G₀W₀'s and lacks spin–orbit coupling. A substrate or a dielectric would narrow the gap, and make donors and acceptors shallower. A carrier spreads over the cell if its mean weight on the outer half of the atoms is over 60% of that on all. A charge that is only such a carrier isn't counted, and a method that doesn't hold a charge has no value for its levels. A defect that is positive at mid-gap acts as a donor, and one that is negative as an acceptor, while a neutral one may still be a deep trap. There two charges are given where a level lies within 0.1 eV, and a neutral defect's spread carrier counts as given up. The screening length is 2π times the in-plane polarisability. One-electron levels are Kohn–Sham eigenvalues above that method's valence band, aligned by the far atoms with no charge correction. They're among the ten bands on either side of the last filled one, less those that spread over the cell. Without spin or spin–orbit coupling each holds two electrons. HSE06's solid reservoirs have r²SCAN+rVV10's cells, which are scaled to its own minimum unless they hold layers, chains or molecules. In a limit that is rich in one of the host's elements, the monolayer sets the other's, and no further compound is considered. A method in which the monolayer is unstable against its elements has no such limits. Heights count from the bent sheet, and nearest atoms are in Å from the defect's middle, with z along the normal. Moments are Hirshfeld's. A small v is a vacancy.", "notes": ["In HSE06 the level to the charge +2 lies well inside the valence band, and isn't listed.", "At the charge -2, r²SCAN+rVV10 didn't hold a further electron at the defect."], "host_values": {"lattice_constants_Å": {"HSE06": [3.66], "r²SCAN+rVV10": [3.655], "rev-vdW-DF2": [3.683]}, "bonds_in_HSE06_Å": {"Sn–S": [2.56]}, "band_gap_eV": {"HSE06": 2.52, "screened hybrid": 3.58, "r²SCAN+rVV10": 1.95, "rev-vdW-DF2": 1.48, "r²SCAN+rVV10 with spin–orbit coupling": 1.96, "G₀W₀ from r²SCAN, on HSE06's structure": 3.38}, "valence_band_from_the_vacuum_eV": {"HSE06": -7.44, "screened hybrid": -8.03, "r²SCAN+rVV10": -7.11, "rev-vdW-DF2": -6.95, "r²SCAN+rVV10 with spin–orbit coupling": -7.11}, "static_screening_length_in_r²SCAN+rVV10_Å": 46.2, "carriers_trapped_by_the_perfect_sheet": {"about": "In the same cells and methods, the sheet with no defect was searched for a pair of holes or of electrons that traps itself, from joined atoms and broken bonds, and in HSE06 for a single carrier, from a few distortions. A positive depth means that they are lower trapped than in the band, and a negative one that the state is metastable. No barrier to trapping was calculated, and none of this was checked against a measurement.", "states": [{"carriers": "two holes", "structure_in_HSE06": "Of the host's atoms, these have drawn together: S–S from 3.66 to 2.11 Å. Of the host's atoms, these have drawn apart: S–Sn from 2.56 to 3.73 Å and S–Sn from 2.56 to 3.74 Å. The sheet bends by 0.2 Å across the cell.", "transition": "(+2/0)", "above_the_valence_band_eV": {"HSE06": 0.08, "screened hybrid": 0.51, "r²SCAN+rVV10": -0.37}}]}, "formation_energy_eV_per_formula_unit": {"HSE06": -1.36, "r²SCAN+rVV10": -1.38, "rev-vdW-DF2": -1.11}}, "formation_energy_when_neutral_eV": {"from solid In (I4/mmm), O₂ gas, α-Sn and α-S": {"HSE06": -0.12, "r²SCAN+rVV10": -0.64, "rev-vdW-DF2": -0.6}, "on the two limits": "They are lower bounds, since a guest's own compounds with the host's elements may form first, which can raise them by several eV.", "Sn-rich, with In from solid In (I4/mmm) and O from O₂ gas": {"HSE06": -0.8, "r²SCAN+rVV10": -1.33, "rev-vdW-DF2": -1.15}, "S-rich, with In from solid In (I4/mmm) and O from O₂ gas": {"HSE06": -1.48, "r²SCAN+rVV10": -2.02, "rev-vdW-DF2": -1.71}}, "energy_to_part_it_into_its_two_neutral_defects_eV": {"HSE06": 0.0, "r²SCAN+rVV10": 0.0, "rev-vdW-DF2": -0.01}, "charge_with_the_Fermi_level_at_mid_gap": {"HSE06": "-1", "screened hybrid": "-1", "r²SCAN+rVV10": "-1", "rev-vdW-DF2": "-1"}, "charges_stable_within_the_gap": {"HSE06": [1, -1], "screened hybrid": [1, -1]}, "charge_transition_levels": [{"transition": "(+1/0)", "caution": "Some of these results are doubtful; see the notes after them.", "from_the_vacuum_eV": {"HSE06": -6.56, "screened hybrid": -6.81, "r²SCAN+rVV10": -7.13, "rev-vdW-DF2": -6.96, "r²SCAN+rVV10 with spin–orbit coupling": -7.12}, "above_the_valence_band_eV": {"HSE06": 0.88, "screened hybrid": 1.21, "r²SCAN+rVV10": -0.01, "rev-vdW-DF2": -0.01, "r²SCAN+rVV10 with spin–orbit coupling": -0.01}, "below_the_conduction_band_eV": {"HSE06": 1.65, "screened hybrid": 2.37, "r²SCAN+rVV10": 1.97, "rev-vdW-DF2": 1.5, "r²SCAN+rVV10 with spin–orbit coupling": 1.96}, "notes_on_the_results": {"caution": ["At the charge +1 the same atoms were 0.2 eV lower as another defect, in r²SCAN+rVV10's rough search, which isn't counted. In HSE06 the charge 0 is never the lowest (negative U)."]}}, {"transition": "(0/-1)", "from_the_vacuum_eV": {"HSE06": -6.82, "screened hybrid": -6.89, "r²SCAN+rVV10": -6.6, "rev-vdW-DF2": -6.47, "r²SCAN+rVV10 with spin–orbit coupling": -6.6}, "above_the_valence_band_eV": {"HSE06": 0.62, "screened hybrid": 1.13, "r²SCAN+rVV10": 0.52, "rev-vdW-DF2": 0.48, "r²SCAN+rVV10 with spin–orbit coupling": 0.52}, "below_the_conduction_band_eV": {"HSE06": 1.9, "screened hybrid": 2.45, "r²SCAN+rVV10": 1.44, "rev-vdW-DF2": 1.0, "r²SCAN+rVV10 with spin–orbit coupling": 1.44}, "notes_on_the_results": {"caution": ["In HSE06 the charge 0 is never the lowest (negative U)."]}}, {"transition": "(+1/-1)", "caution": "Some of these results are doubtful; see the notes after them.", "from_the_vacuum_eV": {"HSE06": -6.69, "screened hybrid": -6.85, "r²SCAN+rVV10": -6.86, "rev-vdW-DF2": -6.71, "r²SCAN+rVV10 with spin–orbit coupling": -6.86}, "above_the_valence_band_eV": {"HSE06": 0.75, "screened hybrid": 1.17, "r²SCAN+rVV10": 0.25, "rev-vdW-DF2": 0.23, "r²SCAN+rVV10 with spin–orbit coupling": 0.25}, "below_the_conduction_band_eV": {"HSE06": 1.77, "screened hybrid": 2.41, "r²SCAN+rVV10": 1.7, "rev-vdW-DF2": 1.25, "r²SCAN+rVV10 with spin–orbit coupling": 1.7}, "notes_on_the_results": {"caution": ["At the charge +1 the same atoms were 0.2 eV lower as another defect, in r²SCAN+rVV10's rough search, which isn't counted."]}}], "agreement_of_the_methods": "HSE06, r²SCAN+rVV10 and rev-vdW-DF2 agree on the sign of the formation energy from the elements, and span 0.52 eV, or 81% of the largest. HSE06, screened hybrid, r²SCAN+rVV10 and rev-vdW-DF2 agree on its charge at mid-gap. From the vacuum, the 4 functionals' (+1/0) levels span 0.57 eV, or 23% of HSE06's gap. From the vacuum, the 4 functionals' (0/-1) levels span 0.42 eV, or 17% of HSE06's gap. From the vacuum, the 4 functionals' (+1/-1) levels span 0.17 eV, or 7% of HSE06's gap.", "states": [{"charge": 1, "method": "HSE06", "net_spin_μB": 0, "structure": "One In lies 0.24 Å sideways from a site of Sn, with 1 O at 2.26 Å and 4 S at 2.50 (×2), 2.53 and 2.56 Å. From it, that site's other neighbours are 1 S at 3.04 Å. One O lies 0.58 Å from the sheet's middle plane, with 1 S at 1.69 Å, 1 Sn at 2.09 Å and 1 In at 2.26 Å. A site of S is empty, and around it Sn–Sn is 4.07 Å, against 3.66 Å in the perfect sheet. The two sites are 2.57 Å apart. Of the host's atoms, these have drawn apart: S–Sn from 2.56 to 3.03 Å. The sheet bends by 0.2 Å across the cell. The In and the O are 2.26 Å apart.", "Bader_charges_e": ["In +1.49", "O -1.22"], "one_electron_levels_in_the_gap_eV": {"HSE06": ["0.10: filled, 86% on S, 7% on O, 5% on Sn"], "r²SCAN+rVV10 with spin–orbit coupling": ["0.17 (×2): filled"]}, "charge_correction_eV": 0.61, "nearest_atoms": ["In -0.43 -1.39 -0.16", "O 0.78 0.43 -0.75", "S 1.79 -0.26 -1.91", "Sn 1.66 2.24 -0.20", "S 1.53 -2.16 1.20", "S -0.38 -3.42 -1.62", "S -2.22 -2.22 1.42", "S -2.18 -0.06 -1.47", "Sn -2.41 2.13 -0.33", "S -0.36 3.10 -1.48", "Sn 3.40 -1.24 -0.29", "S 3.27 0.95 1.17", "Sn -2.18 -4.36 -0.05", "Sn 1.50 -4.35 -0.14", "S -2.19 4.03 1.34", "Sn -4.02 -1.17 -0.01", "S -3.95 1.02 1.36", "S 1.47 4.10 1.40", "S 3.37 3.15 -1.66"], "next_states_found": [{"higher_by_eV": {"HSE06": 0.03}, "net_spin_μB": 0, "structure": "One In lies 0.22 Å along the normal and 0.23 Å sideways from a site of Sn, with 5 S at 2.48 and 2.58 (×4) Å. One O lies 1.97 Å inwards and 1.22 Å sideways from a site of S, with 1 S at 1.69 Å and 2 Sn at 2.18 Å. The two sites are 2.57 Å apart. Of the host's atoms, these have drawn apart: S–Sn from 2.56 to 3.02 Å and S–Sn from 2.56 to 3.03 Å. The sheet bends by 0.2 Å across the cell. The In and the O are 3.58 Å apart."}, {"higher_by_eV": {"HSE06": 0.94}, "net_spin_μB": 2, "structure": "One In lies 0.26 Å along the normal and 0.35 Å sideways from a site of Sn, with 1 O at 2.14 Å, 5 S at 2.51 (×2), 2.63 and 2.71 (×2) Å and 2 Sn at 3.35 Å. One O lies 0.78 Å inwards and 0.18 Å sideways from a site of S, with 2 Sn at 2.12 Å and 1 In at 2.14 Å. The two sites are 2.56 Å apart. The sheet bends by 0.2 Å across the cell. The In and the O are 2.13 Å apart."}]}, {"charge": 0, "method": "HSE06", "net_spin_μB": 1, "structure": "One In lies 0.07 Å along the normal and 0.10 Å sideways from a site of Sn, with 1 O at 2.25 Å and 5 S at 2.58 (×2), 2.61 (×2) and 2.67 Å. One O lies 0.73 Å inwards and 0.10 Å sideways from a site of S, with 2 Sn at 2.09 Å and 1 In at 2.25 Å. The two sites are 2.57 Å apart. The In and the O are 2.25 Å apart.", "largest_moments_μB": ["S 0.20", "S 0.20", "S 0.17", "S 0.17"], "Bader_charges_e": ["In +1.49", "O -1.27"], "one_electron_levels_in_the_gap_eV": {"HSE06": ["0.45: down, empty, 92% on S"], "r²SCAN+rVV10 with spin–orbit coupling": ["0.08: filled", "0.18: empty"]}, "nearest_atoms": ["In 0.00 -1.05 -0.19", "O 0.00 1.05 0.61", "Sn -1.71 1.99 -0.15", "Sn 1.71 1.99 -0.15", "S -1.80 -2.17 1.33", "S 1.80 -2.17 1.33", "S 1.91 -0.09 -1.63", "S -1.91 -0.09 -1.63", "S 0.00 -3.33 -1.59", "S 0.00 3.16 -1.64", "S 3.54 0.96 1.35", "S -3.54 0.96 1.35", "S -1.77 4.06 1.35", "S 1.77 4.06 1.35", "Sn 1.80 -4.31 -0.13", "Sn -1.80 -4.31 -0.13", "Sn 3.65 -1.15 -0.09", "Sn -3.65 -1.15 -0.10"], "next_states_found": [{"higher_by_eV": {"HSE06": 0.94}, "net_spin_μB": 1, "structure": "One In lies 0.15 Å along the normal and 0.25 Å sideways from a site of Sn, with 1 O at 2.28 Å and 4 S at 2.50 (×2), 2.53 and 2.56 Å. From it, that site's other neighbours are 1 S at 3.08 Å. One O lies 0.73 Å from the sheet's middle plane, with 1 S at 1.68 Å, 1 Sn at 2.10 Å and 1 In at 2.28 Å. A site of S is empty, and around it Sn–Sn is 3.87 Å, against 3.66 Å in the perfect sheet. The two sites are 2.56 Å apart. Of the host's atoms, these have drawn apart: S–Sn from 2.56 to 3.07 Å. The sheet bends by 0.3 Å across the cell. The In and the O are 2.29 Å apart."}]}, {"charge": -1, "method": "HSE06", "net_spin_μB": 0, "structure": "One In lies 0.06 Å along the normal and 0.10 Å sideways from a site of Sn, with 1 O at 2.26 Å and 5 S at 2.61 (×2), 2.63 (×2) and 2.67 Å. One O lies 0.73 Å inwards and 0.11 Å sideways from a site of S, with 2 Sn at 2.09 Å and 1 In at 2.26 Å. The two sites are 2.56 Å apart. The In and the O are 2.25 Å apart.", "Bader_charges_e": ["In +1.54", "O -1.27"], "one_electron_levels_in_the_gap_eV": {"HSE06": ["0.11: filled, 91% on S, 6% on Sn", "0.21: filled, 92% on S, 5% on Sn"], "r²SCAN+rVV10 with spin–orbit coupling": ["0.14 (×2): filled", "0.25 (×2): filled"]}, "charge_correction_eV": 0.6, "nearest_atoms": ["In 0.00 -1.06 -0.17", "O 0.00 1.06 0.59", "Sn 1.72 1.95 -0.20", "Sn -1.72 1.95 -0.22", "S -1.83 -2.17 1.35", "S 1.83 -2.17 1.36", "S 1.93 -0.10 -1.64", "S -1.92 -0.10 -1.66", "S 0.00 -3.34 -1.55", "S 0.01 3.15 -1.69", "S -1.77 4.04 1.29", "S 1.77 4.05 1.31", "S 3.55 0.97 1.35", "S -3.55 0.97 1.33", "Sn 1.80 -4.28 -0.05", "Sn -1.80 -4.28 -0.06", "Sn 3.63 -1.15 -0.08", "Sn -3.62 -1.15 -0.11"]}], "run_times": ["r²SCAN+rVV10 single point in our DFT code (36 atoms): 12 s on 4 vCPUs (AMD EPYC).", "r²SCAN+rVV10 rough relaxations of the search, up to eight in turn, in our DFT code, 16 runs (36 atoms): 49 to 785 s each on 4 vCPUs (AMD EPYC 9755).", "relaxations with a learned potential, and not DFT (36 atoms): 11 s on one shared H100.", "r²SCAN+rVV10 single point in our DFT code, 5 runs (108 atoms): 35 to 171 s each on 16 vCPUs (AMD EPYC, AMD EPYC 9755, Intel Xeon 6975P-C).", "r²SCAN+rVV10 relaxation in our DFT code, 13 runs (108 atoms): 135 to 492 s each on 16 vCPUs (AMD EPYC 9755, Intel Xeon 6975P-C).", "HSE06 single point in our DFT code (108 atoms): 15 s on one H200.", "HSE06 relaxation in our DFT code, 13 runs (108 atoms): 14 to 57 s each on one H100.", "HSE06 search for a lower electronic state in our DFT code, 5 runs (108 atoms): 38 to 44 s each on one H100.", "screened hybrid single point in our DFT code (108 atoms): 28 s on one H200.", "screened hybrid single point with a search for a lower electronic state in our DFT code, 4 runs (108 atoms): 47 to 128 s each on one H100.", "rev-vdW-DF2 single point in our DFT code (108 atoms): 37 s on 16 vCPUs (AMD EPYC).", "rev-vdW-DF2 relaxation with a search for a lower electronic state in our DFT code, 4 runs (108 atoms): 208 to 478 s each on 16 vCPUs (AMD EPYC 9755).", "r²SCAN+rVV10 search for a lower electronic state in our DFT code, 4 runs (108 atoms): 207 to 347 s each on 16 vCPUs (AMD EPYC 9755, Intel Xeon 6975P-C).", "r²SCAN+rVV10 spin–orbit single point in our DFT code (108 atoms): 14 s on one H200.", "r²SCAN+rVV10 spin–orbit single point with a search for a lower electronic state in our DFT code, 3 runs (108 atoms): 16 to 33 s each on one H100."]}